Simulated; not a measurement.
{"formula": "Sr2Al(CO3)F5", "space_group": "P2_1/c", "property": "Bader charges", "method": {"name": "r²SCAN, with Bader's analysis of the density", "program": "our DFT code", "known_error": "In our tests on over 100 crystals, our DFT code's and VASP's mean charges of an element differed by 0.01 e in the median, and by about 0.3 e at most, in perchlorates, where our DFT code's match a calculation with all the electrons."}, "notes": ["A Bader charge is not an oxidation state: in a salt it's usually smaller, and in an alloy it also counts how the atoms share the space.", "Our own script averages the atoms' charges, and gives any maximum of the density on a bond between two like atoms of a non-metal or metalloid to those atoms.", "The remaining notes are on the crystal's structure and ground state.", "The gap in r²SCAN is typically 20 to 30% too narrow, by our tests."], "values": {"mean_charges_e": {"Sr": 1.73, "Al": 2.63, "C": 2.37, "O": -1.36, "F": -0.88}, "mean_basin_volumes_Å3": {"Sr": 16.4, "Al": 3.0, "C": 3.2, "O": 15.0, "F": 14.0}}, "structure": {"cell": {"a": 5.466, "b": 8.672, "c": 13.449, "beta": 105.09}, "sites": [["Sr", "4e", 0.1936, 0.1099, 0.4023], ["Sr", "4e", 0.1949, 0.6394, 0.4112], ["Al", "4e", 0.3016, 0.6286, 0.6685], ["C", "4e", 0.3254, 0.1254, 0.6403], ["O", "4e", 0.0905, 0.1214, 0.589], ["O", "4e", 0.3808, 0.1298, 0.7391], ["O", "4e", 0.4971, 0.1247, 0.5906], ["F", "4e", 0.0115, 0.1285, 0.9304], ["F", "4e", 0.1706, 0.7251, 0.2336], ["F", "4e", 0.1762, 0.0277, 0.2266], ["F", "4e", 0.3884, 0.722, 0.0893], ["F", "4e", 0.4086, 0.0073, 0.0869]], "relaxed_in": "r²SCAN", "starting_structure": "a measured one from the Crystallography Open Database"}, "ground_state": {"method": "r²SCAN", "program": "our DFT code", "energy_above_hull_meV_per_atom": 0, "magnetic_order": "none"}, "run_times": {"this_property": ["Our DFT code, r²SCAN single point with Bader charges (48 atoms, 72 k-points): 35 s on 16 vCPUs (AMD EPYC)."]}}